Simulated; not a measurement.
{"formula": "V4CoIr5", "space_group": "P4/mmm", "property": "Mössbauer parameters", "of": {"nucleus": "193Ir"}, "method": {"name": "r²SCAN", "program": "dft", "known_error": "These runs use the DFT code's usual PAW data, as the ground state did."}, "notes": ["The hyperfine field rests on the calculated magnetic order, leaves out its orbital and dipolar parts, which can be as large, and isn't given as a value. It has hardly been tested at this nucleus, and may be several times off.", "Spin–orbit coupling is left out, which can move the gradients at and beside Ir. In our tests it moved some heavy elements' by next to nothing, and Bi's in Bi₂Se₃ by over half.", "The gradients are those of the magnetic state, whose order, uneven filling of the orbitals or slight distortion can give a site a gradient or an asymmetry that the structure's symmetry forbids.", "The remaining notes are on the crystal's structure and ground state.", "r²SCAN puts the magnetic metals Cr, Fe and Co too low in energy beside many of their compounds, so one that has been made can seem unstable, most of all where that element is among its competing phases.", "r²SCAN can give a metal moments that are too large, or that the real one lacks, and can choose the wrong order."], "caution": "The crystal's structure or ground state is in some doubt; see the notes after the results.", "values": {"sites": {"Ir1": {"isomer_shift_mm_per_s": 1.38, "quadrupole_splitting_mm_per_s": 1.85, "Vzz_1e21_V_per_m2": 12.0, "asymmetry": 0, "Vzz_axis": "along c", "contact_hyperfine_field_T": null}, "Ir2": {"isomer_shift_mm_per_s": 0.92, "quadrupole_splitting_mm_per_s": 1.61, "Vzz_1e21_V_per_m2": 10.4, "asymmetry": 0, "Vzz_axis": "along c", "contact_hyperfine_field_T": null}, "Ir3": {"isomer_shift_mm_per_s": 1.38, "quadrupole_splitting_mm_per_s": 2.08, "Vzz_1e21_V_per_m2": 13.5, "asymmetry": 0, "Vzz_axis": "along c", "contact_hyperfine_field_T": null}}, "mean_isomer_shift_mm_per_s": 1.2}, "structure": {"cell": {"a": 2.733, "c": 18.065}, "sites": [["V", "2g", 0, 0, 0.1972], ["V", "2g", 0, 0, 0.3993], ["Co", "1a", 0, 0, 0], ["Ir", "1d", 0.5, 0.5, 0.5], ["Ir", "2h", 0.5, 0.5, 0.0982], ["Ir", "2h", 0.5, 0.5, 0.2987]], "relaxed_in": "r²SCAN", "starting_structure": "a calculated one from the Alexandria database"}, "ground_state": {"method": "r²SCAN", "program": "dft", "energy_above_hull_meV_per_atom": 99, "magnetic_order": "ferromagnetic", "kind_of_order_is_decided_in_this_method": false}, "notes_on_the_results": {"notes": ["The parameters are for atoms at rest. Velocities are for the γ ray of 73 keV. The splitting has the sign of eQVzz, for the ground level's tabulated quadrupole moment Q of +751 mb (Stone, IAEA, INDC(NDS)-0833, 2021). A site's number counts its element's sites in the structure's order.", "At Ir1 the calculation gives a contact hyperfine field of −2.2 T, counted as positive along the crystal's net spin moment.", "At Ir2 the calculation gives a contact hyperfine field of −17.3 T, counted as positive along the crystal's net spin moment.", "At Ir3 the calculation gives a contact hyperfine field of +2.9 T, counted as positive along the crystal's net spin moment.", "By Löwdin's projections in the DFT code, Ir1's d orbitals hold 7.94 electrons, and dxy + dx²−y² − (dxz + dyz)/2 − dz² is −0.02, with z along the axis of Vzz; Ir2's d orbitals hold 8.00 electrons, and dxy + dx²−y² − (dxz + dyz)/2 − dz² is −0.05, with z along the axis of Vzz; Ir3's d orbitals hold 7.94 electrons, and dxy + dx²−y² − (dxz + dyz)/2 − dz² is −0.04, with z along the axis of Vzz. These counts move charge from anions to cations, so they compare only between sites with like neighbours, and to about 0.03 electron. A positive imbalance makes Vzz more positive, but uneven p orbitals, which aren't counted, often outweigh it.", "The isomer shift is against Ir metal, from the density at the nucleus by a straight line that is fitted to the measured shifts of 7 sites. So few sites make the known error itself unsure, and five of them are complex ions, which we calculated in salts of our own choice.", "The remaining notes are on the crystal's structure and ground state.", "The magnetic order is undecided, since the lowest states are too close to rank with confidence."]}, "run_times": {"this_property": ["r²SCAN single point with electric field gradients (10 atoms, 2,904 k-points, spin-polarised): 59 s on 16 vCPUs (Intel Xeon).", "r²SCAN single point with electric field gradients on a coarser k-mesh as a check (10 atoms, 1,444 k-points, spin-polarised): 4.9 min on 4 vCPUs (Intel Xeon).", "r²SCAN single point (10 atoms, 1,024 k-points, spin-polarised): 64 s on 16 vCPUs (Intel Xeon).", "Together these used 52 vCPU-minutes."]}}